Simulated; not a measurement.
{"formula": "Na2CePuSe4", "space_group": "P2/m", "property": "Bader charges", "method": {"name": "r²SCAN+rVV10, with Bader's analysis of the density", "program": "our DFT code", "known_error": "In our tests on over 100 crystals, our DFT code's and VASP's mean charges of an element differed by 0.01 e in the median, and by about 0.3 e at most, in perchlorates, where our DFT code's match a calculation with all the electrons."}, "notes": ["A Bader charge is not an oxidation state: in a salt it's usually smaller, and in an alloy it also counts how the atoms share the space.", "Our own script averages the atoms' charges, and gives any maximum of the density on a bond between two like atoms of a non-metal or metalloid to those atoms.", "The values leave out spin–orbit coupling.", "The remaining notes are on the crystal's structure and ground state.", "r²SCAN leaves the 4f electron of trivalent Ce at the Fermi level, which can make an insulator a metal. A partly filled 4f shell has several states in r²SCAN, and a calculation can end in one that is up to 0.1 eV per atom above the lowest.", "A partly filled 5f shell has several states in r²SCAN, and a calculation can end in one that is up to 0.1 eV per atom above the lowest, with another gap and another ranking of the magnetic orders.", "r²SCAN puts the filled 5f levels of plutonium too high and the empty ones too low, so the real gap may be much wider than r²SCAN's.", "r²SCAN+rVV10 can choose the wrong magnetic order, or give one to a crystal that really has none."], "caution": "The crystal's structure or ground state is in some doubt; see the notes after the results.", "values": {"mean_charges_e": {"Na": 0.86, "Ce": 1.8, "Pu": 1.74, "Se": -1.31}, "mean_basin_volumes_Å3": {"Na": 9.7, "Ce": 21.0, "Pu": 21.6, "Se": 38.2}}, "structure": {"cell": {"a": 7.402, "b": 4.256, "c": 7.255, "beta": 109.8}, "sites": [["Na", "1a", 0, 0, 0], ["Na", "1e", 0.5, 0.5, 0], ["Ce", "1f", 0, 0.5, 0.5], ["Pu", "1g", 0.5, 0, 0.5], ["Se", "2m", 0.2496, 0, 0.7399], ["Se", "2n", 0.2578, 0.5, 0.2631]], "relaxed_in": "r²SCAN+rVV10", "starting_structure": "a calculated one from the Alexandria database"}, "ground_state": {"method": "r²SCAN+rVV10", "program": "our DFT code", "energy_above_hull_meV_per_atom": null, "magnetic_order": "ferromagnetic", "kind_of_order_is_decided_in_this_method": false}, "notes_on_the_results": {"notes": ["The remaining notes are on the crystal's structure and ground state.", "The ground state's moments on plutonium are the spins alone, without the orbital moments that spin–orbit coupling brings. The real moments on plutonium, and their order, may be quite different, or they may vanish.", "The magnetic order is undecided, since the lowest states are too close to rank with confidence.", "The f electrons can settle in several states here, and a plain start needn't reach the lowest. So after a first relaxation and search of the magnetic orders, our DFT code searched for it, on coarse settings and with no symmetry imposed. The r²SCAN+rVV10 structure and order were then found again, starting from that search's orbitals. A lower state may still exist, as in a larger cell. The crystal isn't compared with competing phases, since their orbitals weren't searched in that way. The ground state wasn't run with spin–orbit coupling."]}, "run_times": {"this_property": ["Our DFT code, r²SCAN+rVV10 single point with Bader charges (8 atoms, 200 k-points, spin-polarised): 2.6 min on 4 vCPUs (Intel Xeon)."]}}